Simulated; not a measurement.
{"formula": "PbSO3", "space_group": "Pnma", "property": "large polarons", "method": {"name": "r²SCAN, by Fröhlich's model and Feynman's solution of it, from the band masses, the Born charges and the vibrations at Γ", "program": "dft", "known_error": "In our tests on six simple semiconductors and halides, the electrons' coupling lay within 20% of the value that follows from measurements in five (listed by Devreese, arXiv:cond-mat/0004497) and was half of it in CuCl (whose measured phonon we took from memory), and holes, edges of d or f bands and compounds of Pb, Bi or Po weren't tested."}, "notes": ["Spin–orbit coupling is left out. Where an edge is made of the levels of Pb, other than s levels, it can change that carrier's mass severalfold, and the other values change with the mass.", "Masses are in electron masses, at the polar phonons' energy from each band edge, and α is the Fröhlich coupling. The model leaves out short-range forces, which can trap a carrier whatever its α.", "Here k is in the reciprocal vectors of the cell that is given.", "The remaining notes are on the crystal's structure and ground state.", "The gap in r²SCAN is typically 20 to 30% too narrow, by our tests.", "With spin–orbit coupling a gap in r²SCAN is usually too narrow, so it needn't be nearer the real one than the gap without."], "caution": "Some of these results are doubtful; see the notes after them.", "structure": {"cell": {"a": 7.925, "b": 5.499, "c": 6.81}, "sites": [["Pb", "4c", 0.1863, 0.25, 0.1377], ["S", "4c", 0.0342, 0.25, 0.6484], ["O", "4c", 0.1889, 0.25, 0.5155], ["O", "8d", 0.0611, 0.0296, 0.7845]], "relaxed_in": "r²SCAN", "starting_structure": "a calculated one from the Materials Project"}, "values": {"electron_frohlich_coupling": null, "electron_polaron_binding_meV": null, "electron_polaron_mass_m_e": null, "hole_frohlich_coupling": 9.38, "hole_polaron_binding_meV": null, "hole_polaron_mass_m_e": null, "mean_longitudinal_polar_phonon_meV": 37}, "ground_state": {"method": "r²SCAN", "program": "dft", "energy_above_hull_meV_per_atom": 98, "magnetic_order": "none"}, "notes_on_the_results": {"notes": ["ε∞ is 4.15 and ε₀ is 27.2, and 1/ε∞ − 1/ε₀, as a mean over directions, is 0.204. The longitudinal polar modes that screen most lie between 23 and 122 meV. One mean stands for them only roughly.", "Electrons, at a point near k = (0, 0, 0.47): the conductivity mass is 0.94, and α uses ⟨√m⟩² = 1.1, over 2 bands. Summed over the polar modes, α is 4.34, and with a mean phonon of 37 meV the length √(ħ/2mω) is 9.6 Å. The polaron is bound by 170 meV, and its mass is 3.6. With the band's anisotropy, the coupling is taken to add to the polaron's mass as α = 4.99 would in a round band. The bands' mixing, which is left out, would make the polaron heavier. By direction and band, the masses run from about 0.46 to 6.1 or more, so one mass stands for them only roughly. None of these numbers for the electrons counts as a value, since in r²SCAN another valley at a point near k = (0, 0.44, 0.24), or a flat stretch of the band, lies within 0.05 eV of their edge, and the model leaves that out.", "Holes, at a point near k = (0, 0, 0.4): the conductivity mass is 5.1, and α uses ⟨√m⟩² = 5.3. Summed over the polar modes, α is 9.38, and with a mean phonon of 38 meV the length √(ħ/2mω) is 4.4 Å. The polaron is bound by 459 meV, and its mass is 650. The polaron's binding and mass count as no value, since so strongly coupled a carrier may well trap itself and hop, which a large polaron's model doesn't describe."]}, "run_times": {"this_property": ["r²SCAN DFPT Γ-point phonons, permittivity and Born charges with their ground state (20 atoms, 36 k-points, further k-points of its own for the field's response): 20 s on 16 vCPUs (AMD EPYC).", "r²SCAN single point with band energies, 2 runs (20 atoms, 36 k-points, bands at 106 k-points): 7 to 44 s each on 16 vCPUs.", "r²SCAN single point with band energies, 3 runs (20 atoms, 36 k-points): from 4 s (bands at 1 k-point) to 5 s (bands at 10 k-points) on 4 vCPUs (AMD EPYC), summing to 13 s.", "Together these used 20 vCPU-minutes."]}}